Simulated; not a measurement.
{"formula": "EuHf(PO4)2", "space_group": "C2/m", "property": "Bader charges", "method": {"name": "r²SCAN, with Bader's analysis of the density", "program": "our DFT code", "known_error": "In our tests on over 100 crystals, our DFT code's and VASP's mean charges of an element differed by 0.01 e in the median, and by about 0.3 e at most, in perchlorates, where our DFT code's match a calculation with all the electrons."}, "notes": ["Sites are numbered by element in the order of the structure's list, and are given only where an element's atoms differ by 0.05 e or more.", "A Bader charge is not an oxidation state: in a salt it's usually smaller, and in an alloy it also counts how the atoms share the space.", "Our own script averages the atoms' charges, and gives any maximum of the density on a bond between two like atoms of a non-metal or metalloid to those atoms.", "The values leave out spin–orbit coupling.", "The remaining notes are on the crystal's structure and ground state.", "r²SCAN can make the volume of a compound of divalent Eu 5% too small.", "r²SCAN puts europium's filled 4f states too high, so the real gap may be much wider than r²SCAN's.", "With spin–orbit coupling a gap in r²SCAN is usually too narrow, so it needn't be nearer the real one than the gap without.", "r²SCAN can choose the wrong magnetic order, or give one to a crystal that really has none."], "caution": "The crystal's structure or ground state is in some doubt; see the notes after the results.", "values": {"mean_charges_e": {"Eu": 1.72, "Hf": 2.83, "P": 3.89, "O": -1.54}, "charges_of_unlike_sites_e": {"O1": -1.52, "O2": -1.57, "O3": -1.54}, "mean_basin_volumes_Å3": {"Eu": 19.7, "Hf": 9.9, "P": 2.8, "O": 16.1}}, "structure": {"cell": {"a": 8.321, "b": 5.324, "c": 7.497, "beta": 92.39}, "sites": [["Eu", "2a", 0, 0, 0], ["Hf", "2c", 0, 0, 0.5], ["P", "4i", 0.3635, 0, 0.7287], ["O", "4i", 0.2357, 0, 0.5755], ["O", "4i", 0.2987, 0, 0.913], ["O", "8j", 0.0306, 0.2627, 0.2971]], "relaxed_in": "r²SCAN", "starting_structure": "a calculated one, made by putting other elements into a structure from the Materials Project or the Crystallography Open Database and relaxing it with the learned potential PET-OMat"}, "ground_state": {"method": "r²SCAN", "program": "our DFT code", "energy_above_hull_meV_per_atom": 11, "magnetic_order": "ferromagnetic", "kind_of_order_is_decided_in_this_method": false}, "notes_on_the_results": {"notes": ["The remaining notes are on the crystal's structure and ground state.", "Another structure of this formula, one built by analogy with a form of SrTiP₂O₈, in space group C2/c, lies 7 meV per atom below the crystal.", "Going by its formulas, the lowest mixture of competing phases holds more trivalent Eu than the crystal does. r²SCAN binds that ion too weakly, and so puts the crystal too low against that mixture.", "The magnetic order is undecided, since the lowest states are too close to rank with confidence."]}, "run_times": {"this_property": ["Our DFT code, r²SCAN single point with Bader charges (12 atoms, 240 k-points, spin-polarised): 42 s on 16 vCPUs (Intel Xeon)."]}}